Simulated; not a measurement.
{"formula": "C6H15SSb", "space_group": "P31c", "property": "Bader charges", "method": {"name": "r²SCAN+rVV10, with Bader's analysis of the density", "program": "our DFT code", "known_error": "In our tests on over 100 crystals, our DFT code's and VASP's mean charges of an element differed by 0.01 e in the median, and by about 0.3 e at most, in perchlorates, where our DFT code's match a calculation with all the electrons."}, "notes": ["Sites are numbered by element in the order of the structure's list, and are given only where an element's atoms differ by 0.05 e or more.", "A Bader charge is not an oxidation state: in a salt it's usually smaller, and in an alloy it also counts how the atoms share the space.", "Our own script averages the atoms' charges, and gives any maximum of the density on a bond between two like atoms of a non-metal or metalloid to those atoms.", "The values leave out spin–orbit coupling.", "The remaining notes are on the crystal's structure and ground state.", "In a crystal of molecules, the gap in r²SCAN+rVV10 was typically 35 to 45% narrower than by G₀W₀ in our tests."], "structure": {"cell": {"a": 9.147, "c": 6.18}, "sites": [["C", "6c", 0.1257, 0.2844, 0], ["C", "6c", 0.1502, 0.7252, 0.1199], ["Sb", "2b", "1/3", "2/3", -0.0043], ["H", "6c", 0.0111, 0.2924, 0.0208], ["H", "6c", 0.0271, 0.6103, 0.1032], ["H", "6c", 0.0618, 0.9002, 0.0607], ["H", "6c", 0.1377, 0.8487, 0.827], ["H", "6c", 0.1787, 0.7496, 0.2922], ["S", "2b", "1/3", "2/3", 0.6259]], "relaxed_in": "r²SCAN+rVV10", "starting_structure": "a measured one from the Crystallography Open Database"}, "values": {"mean_charges_e": {"C": -0.2, "Sb": 1.66, "H": 0.03, "S": -0.94}, "charges_of_unlike_sites_e": {"C1": -0.01, "C2": -0.4, "H1": 0.02, "H2": 0.06, "H3": 0.01, "H4": 0.02, "H5": 0.06}, "mean_basin_volumes_Å3": {"C": 10.8, "Sb": 18.7, "H": 6.7, "S": 37.7}}, "ground_state": {"method": "r²SCAN+rVV10", "program": "our DFT code", "energy_above_hull_meV_per_atom": 109, "magnetic_order": "none"}, "run_times": {"this_property": ["Our DFT code, r²SCAN+rVV10 single point with Bader charges (46 atoms, 96 k-points): 14 s on 16 vCPUs (AMD EPYC)."]}}